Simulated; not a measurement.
{"formula": "FeSb3(PO4)6", "space_group": "R3", "property": "Mössbauer parameters", "of": {"nucleus": "121Sb"}, "method": {"name": "r²SCAN", "program": "dft", "known_error": "In our tests its isomer shifts missed 16 measured ones by 0.5 mm/s on average, and its quadrupole couplings missed 83 measured ones of various elements, three of them Sb's, by 10% in the median."}, "notes": ["The parameters are for atoms at rest. Velocities are for the γ ray of 37.13 keV. They are calculated without the U, on the structure and in the magnetic order that r²SCAN+U gave. The coupling is eQVzz, for the ground level's tabulated quadrupole moment Q of −543 mb (Stone, IAEA, INDC(NDS)-0833, 2021). A site's number counts its element's sites in the structure's order.", "The hyperfine field rests on the calculated magnetic order, leaves out its orbital and dipolar parts, and isn't given as a value. At Sb in Pd₂MnSb it was 15% too large (Phys. Rev. C 13, OSTI 7362589).", "The isomer shift is against InSb, from the density at the nucleus by a straight line that is fitted to the measured shifts of 16 sites. In our tests that line put InSb itself at +0.47 mm/s, and not at zero. How well it ranks similar crystals hasn't been tested.", "Spin–orbit coupling is left out, which can move the gradients at and beside Sb. In our tests it moved some heavy elements' by next to nothing, and Bi's in Bi₂Se₃ by over half.", "The gradients are those of the magnetic state, whose order, uneven filling of the orbitals or slight distortion can give a site a gradient or an asymmetry that the structure's symmetry forbids.", "The remaining notes are on the crystal's structure and ground state.", "In our tests on oxides, the gap in r²SCAN with a U missed measured ones by 0.5 eV on average, and was about as often too wide as too narrow.", "r²SCAN+U can choose the wrong magnetic order, or give one to a crystal that really has none."], "caution": "The crystal's structure or ground state is in some doubt; see the notes after the results.", "structure": {"cell": {"a": 8.29, "c": 22.41}, "sites": [["Fe", "3a", 0, 0, -0.0006], ["Sb", "3a", 0, 0, 0.2087], ["Sb", "3a", 0, 0, 0.5079], ["Sb", "3a", 0, 0, 0.715], ["P", "9b", 0.0418, 0.6669, 0.2743], ["P", "9b", 0.0488, 0.3788, 0.7743], ["O", "9b", 0.0084, 0.2006, 0.0504], ["O", "9b", 0.0371, 0.8288, 0.9477], ["O", "9b", 0.0805, 0.8597, 0.5582], ["O", "9b", 0.0925, 0.8692, 0.2583], ["O", "9b", 0.1489, 0.6881, 0.3329], ["O", "9b", 0.1669, 0.4689, 0.4365], ["O", "9b", 0.193, 0.4421, 0.826], ["O", "9b", 0.1929, 0.4462, 0.1246]], "relaxed_in": "r²SCAN+U (U = 2.5 eV on Fe)", "starting_structure": "a calculated one from the Alexandria database"}, "values": {"sites": {"Sb1": {"isomer_shift_mm_per_s": 9.69, "quadrupole_coupling_mm_per_s": -0.08, "Vzz_1e21_V_per_m2": 0.173, "asymmetry": 0, "Vzz_axis": "along c", "contact_hyperfine_field_T": null}, "Sb2": {"isomer_shift_mm_per_s": 9.71, "quadrupole_coupling_mm_per_s": -0.01, "Vzz_1e21_V_per_m2": 0.028, "asymmetry": 0, "Vzz_axis": "along c", "contact_hyperfine_field_T": null}, "Sb3": {"isomer_shift_mm_per_s": 9.99, "quadrupole_coupling_mm_per_s": 1.03, "Vzz_1e21_V_per_m2": -2.35, "asymmetry": 0, "Vzz_axis": "along c", "contact_hyperfine_field_T": null}}, "mean_isomer_shift_mm_per_s": 9.8}, "ground_state": {"method": "r²SCAN+U", "program": "dft", "energy_above_hull_meV_per_atom": 0, "magnetic_order": "ferromagnetic", "kind_of_order_is_decided_in_this_method": false}, "notes_on_the_results": {"notes": ["At Sb1 the calculation gives a contact hyperfine field of −0.6 T, counted as positive along the crystal's net spin moment.", "At Sb2 the calculation gives a contact hyperfine field of +4.2 T, counted as positive along the crystal's net spin moment.", "At Sb3 the calculation gives a contact hyperfine field of −1.3 T, counted as positive along the crystal's net spin moment.", "By Löwdin's projections, Sb1's valence shell holds 0.92 s and 1.65 p electrons, of which the p orbital along the axis of Vzz holds 0.55 electrons, and the two across it 0.55 each on average; Sb2's valence shell holds 0.91 s and 1.65 p electrons, of which the p orbital along the axis of Vzz holds 0.55 electrons, and the two across it 0.55 each on average; Sb3's valence shell holds 0.91 s and 1.65 p electrons, of which the p orbital along the axis of Vzz holds 0.55 electrons, and the two across it 0.55 each on average. These counts move charge from anions to cations, so they compare only between sites with like neighbours, and to about 0.03 electron. In our tests an imbalance of under 0.2 electron followed the gradient poorly. In a few test crystals an s electron was worth about −19 mm/s of shift, and a p electron +1.", "The remaining notes are on the crystal's structure and ground state.", "The magnetic order is undecided, since the lowest states are too close to rank with confidence. The spins lie 8.3 Å or more apart and hardly couple, so they would be paramagnetic at all but the lowest temperatures."]}, "run_times": {"this_property": ["r²SCAN single point, 2 runs (34 atoms, spin-polarised): 13 s (25 k-points) and 24 s (98 k-points) on 16 vCPUs (AMD EPYC).", "r²SCAN single point with electric field gradients (34 atoms, 98 k-points, spin-polarised): 59 s on 16 vCPUs (AMD EPYC).", "r²SCAN single point (34 atoms, 98 k-points, spin-polarised): 62 s on 16 vCPUs (AMD EPYC).", "Together these used 42 vCPU-minutes."]}}